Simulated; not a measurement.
{"formula": "Mg9In2Ga", "space_group": "P4/mmm", "property": "electric field gradients and quadrupole couplings", "method": {"name": "r²SCAN", "program": "dft", "known_error": "In our tests on 74 crystals, 83 quadrupole couplings of various elements lay typically 10% from the measured ones, and within 25% four times in five, though small ones can be far off."}, "notes": ["Spin–orbit coupling is left out, which can move the gradients at and beside In. In our tests it moved some heavy elements' by next to nothing, and Bi's in Bi₂Se₃ by over half."], "caution": "Some of these results are doubtful; see the notes after them.", "values": {"sites": null}, "structure": {"cell": {"a": 4.415, "c": 13.232}, "sites": [["Mg", "1a", 0, 0, 0], ["Mg", "2e", 0, 0.5, 0.5], ["Mg", "2g", 0, 0, 0.3296], ["Mg", "4i", 0, 0.5, 0.1588], ["In", "2h", 0.5, 0.5, 0.33], ["Ga", "1c", 0.5, 0.5, 0]], "relaxed_in": "r²SCAN", "starting_structure": "a calculated one from the Alexandria database"}, "ground_state": {"method": "r²SCAN", "program": "dft", "energy_above_hull_meV_per_atom": 17, "magnetic_order": "none"}, "notes_on_the_results": {"notes": ["The gradients are for atoms at rest. Vzz is the tensor's principal value of largest size, in 10²¹ V/m², and η its asymmetry. C_Q is the size of eQVzz/h, for ⁶⁹Ga, which has spin 3/2 and Q = +171 mb (Stone, IAEA, INDC(NDS)-0833, 2021). A site's number counts its element's sites in the structure's order. None is given as a value, since a gradient at Ga didn't settle.", "The gradient at Ga didn't settle, since its Vzz of about −0.06 changes by 0.10 on a coarser mesh of k-points.", "Vzz at other sites: Mg1 −0.42, Mg2 −0.18, Mg3 −0.13, Mg4 −0.19, In −0.13. Vzz at Mg2 and In is unsure, since it changes much with the k-points.", "At another element's site that isn't called unsure, a coarser mesh of k-points may change the gradient by up to a quarter, or by 0.04 × 10²¹ V/m² where it is small."]}, "run_times": {"this_property": ["r²SCAN single point with electric field gradients (12 atoms, 726 k-points): 9 s on 16 vCPUs (AMD EPYC).", "r²SCAN single point with electric field gradients (12 atoms, 384 k-points): 19 s on 4 vCPUs (AMD EPYC).", "Together these used 3.7 vCPU-minutes."]}}